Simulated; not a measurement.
{"formula": "Ag3Al4", "space_group": "I4mm", "property": "orbital make-up of the electronic states", "method": {"name": "r²SCAN, with Löwdin's projections of the states", "program": "our DFT code", "known_error": "In our tests on 61 crystals, our DFT code and VASP agreed within 0.05 eV on a centre and 1 point on a share nine times in ten, but another choice of orbitals often changes a share by 10 to 60% of itself, and typically moves a centre by 0.1 eV, or by 0.3 for an early metal's d and 0.7 for a metal's p."}, "notes": ["Our DFT code projects the states on free atoms' orbitals, made orthogonal by Löwdin's method, and our own script averages over energy, so counts and shares are approximate.", "A shell's centre is the mean energy of the middle 80% of its filled states, over all its element's atoms, and its marks are the means around their 10% and 90% points. Its count includes its share of the bonds, so a formally empty shell has one too.", "Energies are from the Fermi level, and states are counted down to −12 eV, or −17 for Al 3p. A shell may have gaps between its marks, so its centre is a mean and needn't be a level. Weight in a distant band can pull a mark far out, and the centre too.", "Densities of states are of both spins, and are converged to about 5%, except beside narrow peaks and in dips. Those at the Fermi level are averaged over about 0.1 eV, so beside a steep edge they take in its tail.", "The rest of the states lies in shells that aren't named, such as most elements' outer s, or in no orbital, as between the atoms. Most metals' empty p shells aren't projected on, so their neighbours' counts and shares take in part of that weight."], "caution": "The crystal's structure or ground state is in some doubt; see the notes after the results.", "values": {"filled_shells": {"Ag 4d": {"electrons_per_atom": 9.8, "centre_eV": -5.62, "lower_mark_eV": -6.9, "upper_mark_eV": -4.2}, "Al 3p": {"electrons_per_atom": 2.3, "centre_eV": -4.23, "lower_mark_eV": -8.4, "upper_mark_eV": -0.8}}, "states_at_the_fermi_level_per_eV_per_atom": 0.3, "mean_states_per_eV_per_atom_in_ranges_from_the_fermi_level": {"−1.5 to 0 eV": 0.32, "−0.3 to 0 eV": 0.3, "0 to 0.3 eV": 0.31, "0 to 1.5 eV": 0.29}, "shares_at_the_fermi_level_percent": {"Al 3p": 53, "Ag 4d": 8, "the rest": 39}, "states_at_the_fermi_level_per_eV_per_atom_of_its_element": {"Ag 4d": 0.057, "Al 3p": 0.28}}, "structure": {"cell": {"a": 2.863, "c": 27.962}, "sites": [["Ag", "2a", 0, 0, 0], ["Ag", "2a", 0, 0, 0.1387], ["Ag", "2a", 0, 0, 0.4219], ["Al", "2a", 0, 0, 0.2819], ["Al", "2a", 0, 0, 0.5685], ["Al", "2a", 0, 0, 0.7102], ["Al", "2a", 0, 0, 0.853]], "relaxed_in": "r²SCAN", "starting_structure": "a calculated one from the Alexandria database"}, "ground_state": {"method": "r²SCAN", "program": "our DFT code", "energy_above_hull_meV_per_atom": 28, "magnetic_order": "none"}, "notes_on_the_results": {"notes": ["Within 1.5 eV of the Fermi level the density of states, per eV and atom and averaged over about 0.1 eV, is highest (0.36) at −1.00 eV. Within 1.5 eV of the Fermi level it is lowest (0.23) at +0.60 eV.", "The remaining notes are on the crystal's structure and ground state.", "Another structure of this formula, one from Alexandria in space group R-3m, lies 13 meV per atom below the crystal."]}, "run_times": {"this_property": ["Our DFT code, r²SCAN single point with density of states (7 atoms, 12×12×12 k-mesh, 23×23×23 k-mesh for the density of states): 52 s on 16 vCPUs (Intel Xeon)."]}}